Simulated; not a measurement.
{"formula": "CaCoSnO4", "space_group": "Imma", "property": "infrared spectrum", "method": {"name": "r²SCAN+U (U = 2.3 eV on Co), from the harmonic vibrations at Γ and the Born charges, with those charges from Berry phases, and with the electronic permittivity in HSE06", "program": "dft", "known_error": "In our tests of r²SCAN on 200 measured infrared and Raman lines of 41 crystals, half of the frequencies were within 1.6% and nine in ten within 7%, soft ones worst, but no intensity was compared with a measurement; none of those tests was on a magnet."}, "notes": ["In our tests HSE06's electronic permittivity was 5% below the measured one in MnO, and 7 to 25% below PBEsol+U's in four oxides.", "By symmetry, the optical modes are 5Ag + 2B1g + 4B2g + 4B3g, seen in Raman spectra alone; 8B1u + 6B2u + 6B3u, seen in infrared spectra alone; and 4Au, seen in neither.", "Only a few kinds of bond are examined in naming a mode's motion, so it may also stretch others.", "The lines are at their harmonic, transverse frequencies. Stability away from Γ wasn't calculated. Intensities are areas, averaged over directions and for a mole of the formula as it's written. A relative one has the largest as 100, and is null where symmetry forbids the line. Brackets give the direction of the field that is absorbed. Only the main shares of the kinetic energy are given.", "The values leave out spin–orbit coupling.", "The remaining notes are on the crystal's structure and ground state.", "In our tests on oxides, the gap in r²SCAN with a U missed measured ones by 0.5 eV on average, and was about as often too wide as too narrow.", "r²SCAN+U can choose the wrong magnetic order, or give one to a crystal that really has none."], "values": {"infrared_active_lines": 20, "strongest_line_cm-1": 373, "its_intensity_km_per_mol": 1233, "total_intensity_km_per_mol": 4084, "highest_polar_longitudinal_frequency_cm-1": 673, "lines": [{"frequency_cm-1": 117, "symmetry": "B3u (∥ a)", "relative_intensity": 0, "raman_active": false, "kinetic_energy": "Co 76%"}, {"frequency_cm-1": 121, "symmetry": "B2u (∥ b)", "relative_intensity": 0, "raman_active": false, "kinetic_energy": "Sn 66%, Co 20%"}, {"frequency_cm-1": 124, "symmetry": "Au", "relative_intensity": null, "raman_active": false, "kinetic_energy": "Sn 65%, Co 26%"}, {"frequency_cm-1": 153, "symmetry": "B2u (∥ b)", "relative_intensity": 0, "raman_active": false, "kinetic_energy": "Sn 42%, Ca 37%"}, {"frequency_cm-1": 166, "symmetry": "B2g", "relative_intensity": null, "raman_active": true, "kinetic_energy": "O 75%, Ca 25%", "motion": "stretches Co–O"}, {"frequency_cm-1": 170, "symmetry": "B1u (∥ c)", "relative_intensity": 0, "raman_active": false, "kinetic_energy": "Co 49%, Ca 22%, Sn 19%"}, {"frequency_cm-1": 178, "symmetry": "B1u (∥ c)", "relative_intensity": 0, "raman_active": false, "kinetic_energy": "Co 54%, Sn 26%, Ca 17%"}, {"frequency_cm-1": 179, "symmetry": "B3u (∥ a)", "relative_intensity": 5, "raman_active": false, "kinetic_energy": "Ca 45%, Co 36%, O 18%"}, {"frequency_cm-1": 181, "symmetry": "B3g", "relative_intensity": null, "raman_active": true, "kinetic_energy": "Ca 75%, O 25%"}, {"frequency_cm-1": 190, "symmetry": "Au", "relative_intensity": null, "raman_active": false, "kinetic_energy": "Co 71%, Sn 28%"}, {"frequency_cm-1": 190, "symmetry": "Ag", "relative_intensity": null, "raman_active": true, "kinetic_energy": "Ca 55%, O 45%"}, {"frequency_cm-1": 224, "symmetry": "B1g", "relative_intensity": null, "raman_active": true, "kinetic_energy": "O 100%", "motion": "stretches Co–O"}, {"frequency_cm-1": 237, "symmetry": "B3u (∥ a)", "relative_intensity": 16, "raman_active": false, "kinetic_energy": "Co 49%, O 34%", "motion": "stretches Co–O"}, {"frequency_cm-1": 255, "symmetry": "B2g", "relative_intensity": null, "raman_active": true, "kinetic_energy": "Ca 63%, O 37%"}, {"frequency_cm-1": 278, "symmetry": "B1u (∥ c)", "relative_intensity": 31, "raman_active": false, "kinetic_energy": "Co 56%, O 28%", "motion": "stretches Co–O"}, {"frequency_cm-1": 280, "symmetry": "B3u (∥ a)", "relative_intensity": 25, "raman_active": false, "kinetic_energy": "O 85%", "motion": "stretches Co–O"}, {"frequency_cm-1": 293, "symmetry": "B2u (∥ b)", "relative_intensity": 0, "raman_active": false, "kinetic_energy": "Co 44%, Ca 29%, Sn 20%"}, {"frequency_cm-1": 317, "symmetry": "B1u (∥ c)", "relative_intensity": 0, "raman_active": false, "kinetic_energy": "Sn 59%, Ca 25%"}, {"frequency_cm-1": 321, "symmetry": "Au", "relative_intensity": null, "raman_active": false, "kinetic_energy": "O 92%", "motion": "stretches Co–O"}, {"frequency_cm-1": 323, "symmetry": "Ag", "relative_intensity": null, "raman_active": true, "kinetic_energy": "O 64%, Ca 36%"}, {"frequency_cm-1": 335, "symmetry": "B3g", "relative_intensity": null, "raman_active": true, "kinetic_energy": "O 89%"}, {"frequency_cm-1": 354, "symmetry": "B3u (∥ a)", "relative_intensity": 8, "raman_active": false, "kinetic_energy": "O 48%, Sn 27%, Ca 22%"}, {"frequency_cm-1": 364, "symmetry": "B1u (∥ c)", "relative_intensity": 31, "raman_active": false, "kinetic_energy": "O 50%, Sn 37%"}, {"frequency_cm-1": 369, "symmetry": "B1g", "relative_intensity": null, "raman_active": true, "kinetic_energy": "O 100%", "motion": "stretches Sn–O"}, {"frequency_cm-1": 373, "symmetry": "B2u (∥ b)", "relative_intensity": 100, "raman_active": false, "kinetic_energy": "O 73%", "motion": "stretches Co–O and Sn–O"}, {"frequency_cm-1": 424, "symmetry": "B2u (∥ b)", "relative_intensity": 20, "raman_active": false, "kinetic_energy": "O 87%", "motion": "stretches Sn–O"}, {"frequency_cm-1": 438, "symmetry": "B2g", "relative_intensity": null, "raman_active": true, "kinetic_energy": "O 97%", "motion": "stretches Co–O"}, {"frequency_cm-1": 455, "symmetry": "B3g", "relative_intensity": null, "raman_active": true, "kinetic_energy": "O 88%", "motion": "stretches Sn–O"}, {"frequency_cm-1": 461, "symmetry": "B1u (∥ c)", "relative_intensity": 0, "raman_active": false, "kinetic_energy": "O 91%", "motion": "stretches Co–O"}, {"frequency_cm-1": 490, "symmetry": "Au", "relative_intensity": null, "raman_active": false, "kinetic_energy": "O 98%", "motion": "stretches Sn–O"}, {"frequency_cm-1": 493, "symmetry": "Ag", "relative_intensity": null, "raman_active": true, "kinetic_energy": "O 98%", "motion": "stretches Sn–O and Co–O"}, {"frequency_cm-1": 504, "symmetry": "B2g", "relative_intensity": null, "raman_active": true, "kinetic_energy": "O 91%"}, {"frequency_cm-1": 519, "symmetry": "Ag", "relative_intensity": null, "raman_active": true, "kinetic_energy": "O 93%"}, {"frequency_cm-1": 522, "symmetry": "B3u (∥ a)", "relative_intensity": 48, "raman_active": false, "kinetic_energy": "O 87%", "motion": "stretches Sn–O"}, {"frequency_cm-1": 553, "symmetry": "B1u (∥ c)", "relative_intensity": 37, "raman_active": false, "kinetic_energy": "O 90%", "motion": "stretches Sn–O"}, {"frequency_cm-1": 568, "symmetry": "B2u (∥ b)", "relative_intensity": 3, "raman_active": false, "kinetic_energy": "O 89%", "motion": "stretches Sn–O"}, {"frequency_cm-1": 591, "symmetry": "B3g", "relative_intensity": null, "raman_active": true, "kinetic_energy": "O 98%", "motion": "stretches Sn–O"}, {"frequency_cm-1": 630, "symmetry": "B1u (∥ c)", "relative_intensity": 5, "raman_active": false, "kinetic_energy": "O 98%", "motion": "stretches Sn–O"}, {"frequency_cm-1": 650, "symmetry": "Ag", "relative_intensity": null, "raman_active": true, "kinetic_energy": "O 100%", "motion": "stretches Sn–O"}]}, "structure": {"cell": {"a": 6.32, "b": 6.333, "c": 9.224}, "sites": [["Ca", "4e", 0, 0.25, 0.6359], ["Co", "4c", 0.25, 0.25, 0.25], ["Sn", "4a", 0, 0, 0], ["O", "8h", 0, 0.0285, 0.2211], ["O", "8i", 0.2182, 0.25, 0.0076]], "relaxed_in": "r²SCAN+U (U = 2.3 eV on Co)", "starting_structure": "a calculated one from the Alexandria database"}, "ground_state": {"method": "r²SCAN+U", "program": "dft", "energy_above_hull_meV_per_atom": 57, "magnetic_order": "antiferromagnetic"}, "notes_on_the_results": {"notes": ["The Born charges, as means over directions and each element's atoms, are 2.45 for Ca, 2.03 for Co, 3.70 for Sn and −2.04 for O. A line's dipole needn't follow from the mean Born charges, since their principal values run from 1.41 to 2.83 for Co and from 2.89 to 4.77 for Sn."]}, "run_times": {"this_property": ["r²SCAN+U finite-difference Γ-point phonons with their ground state (28 atoms, 36 k-points, spin-polarised): 7.2 min on 16 vCPUs (Intel Xeon).", "r²SCAN+U single point with Berry-phase polarisation, 16 runs (28 atoms, 100 k-points, spin-polarised): 39 s to 2.7 min each on 16 vCPUs, summing to 26 min.", "HSE06 single point (28 atoms, 18 k-points, spin-polarised): 6.7 min on 16 vCPUs (Intel Xeon).", "HSE06 DFPT permittivity and Born charges with their ground state (28 atoms, 18 k-points, further k-points of its own for the field's response, spin-polarised): 5.8 min on 32 vCPUs (Intel Xeon).", "Together these used 14 vCPU-hours."]}}